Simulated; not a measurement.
{"formula": "Sr4CaSi3", "space_group": "I4/mcm", "property": "orbital make-up of the electronic states", "method": {"name": "r²SCAN, with Löwdin's projections of the states", "program": "our DFT code", "known_error": "In our tests on 61 crystals, our DFT code and VASP agreed within 0.05 eV on a centre and 1 point on a share nine times in ten, but another choice of orbitals often changes a share by 10 to 60% of itself, and typically moves a centre by 0.1 eV, or by 0.3 for an early metal's d and 0.7 for a metal's p."}, "notes": ["Our DFT code projects the states on free atoms' orbitals, made orthogonal by Löwdin's method, and our own script averages over energy, so counts and shares are approximate.", "A shell's centre is the mean energy of the middle 80% of its filled states, over all its element's atoms, and its marks are the means around their 10% and 90% points. Its count includes its share of the bonds, so a formally empty shell has one too.", "Energies are from the Fermi level, and states are counted down to −17 eV. A shell may have gaps between its marks, so its centre is a mean and needn't be a level. Weight in a distant band can pull a mark far out, and the centre too.", "Densities of states are of both spins, and are converged to about 5%, except beside narrow peaks and in dips. Those at the Fermi level are averaged over about 0.1 eV, so beside a steep edge they take in its tail.", "The rest of the states lies in shells that aren't named, such as most elements' outer s, or in no orbital, as between the atoms. Most metals' empty p shells aren't projected on, so their neighbours' counts and shares take in part of that weight.", "The empty d shells of Sr and Ca are projected on for the shares, and not for the counts.", "The d shells of Sr and Ca are wide enough to take in part of the neighbours' states, so their weight at the Fermi level can be too high."], "caution": "Some of these results are doubtful; see the notes after them.", "values": {"filled_shells": {"Si 3p": {"electrons_per_atom": 4.1, "centre_eV": -1.13, "lower_mark_eV": -2.7, "upper_mark_eV": -0.1}}, "states_at_the_fermi_level_per_eV_per_atom": 0.15, "mean_states_per_eV_per_atom_in_ranges_from_the_fermi_level": {"−1.5 to 0 eV": 0.91, "−0.3 to 0 eV": 1.22, "0 to 0.3 eV": 0.075, "0 to 1.5 eV": 0.34}, "shares_at_the_fermi_level_percent": {"Si 3p": 54, "Sr 4d": 33, "Ca 3d": 9, "the rest": 4}, "states_at_the_fermi_level_per_eV_per_atom_of_its_element": {"Sr 4d": 0.098, "Ca 3d": 0.11, "Si 3p": 0.22}}, "structure": {"cell": {"a": 7.945, "c": 15.907}, "sites": [["Sr", "16l", 0.1821, 0.6821, 0.1384], ["Ca", "4c", 0, 0, 0], ["Si", "4a", 0, 0, 0.25], ["Si", "8h", 0.3899, 0.8899, 0]], "relaxed_in": "r²SCAN", "starting_structure": "a calculated one from the Materials Project"}, "ground_state": {"method": "r²SCAN", "program": "our DFT code", "energy_above_hull_meV_per_atom": 10, "magnetic_order": "none"}, "notes_on_the_results": {"notes": ["Averaged over about 0.1 eV, the curve that gives the ranges' means has 0.694 at its own Fermi level, so the figures at the Fermi level depend much on how the states are smeared and sampled.", "Within 1.5 eV of the Fermi level the density of states, per eV and atom and averaged over about 0.1 eV, is highest (1.39) at −0.10 eV. It stays above half of that from −0.28 to −0.03 eV. Within 1.5 eV of the Fermi level it is lowest (0.090) at +0.15 eV.", "The remaining notes are on the crystal's structure and ground state.", "The ground state's bands, in r²SCAN, touch or overlap only slightly, and that functional can close a real gap."]}, "run_times": {"this_property": ["Our DFT code, r²SCAN single point with density of states, 2 runs (16 atoms, 5×5×5 k-mesh, 10×10×10 k-mesh for the density of states): 36 to 38 s each on 16 vCPUs (AMD EPYC).", "Of these, the runs added for the analysis of the shells (methods run: r²SCAN) used 9.6 vCPU-minutes.", "Of these, the runs added for the analysis of the Fermi level (methods run: r²SCAN) used 10 vCPU-minutes.", "A calculation may also rest on runs that weren't added for it."]}}